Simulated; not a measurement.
{"formula": "Sr6ScAl(BO3)6", "space_group": "R-3", "property": "point defect", "of": {"defect": "Li on Sr's site"}, "method": {"name": "DD-RSH-CAM supercell at one k-point, with the atoms held where r²SCAN left them after a search in PBEsol, and corrected for its size", "program": "VASP 6.6.1, with our DFT code for the band gap and the permittivities, and pydefect 0.10.1 for the correction", "known_error": "Four deep acceptors' levels were 0.4 to 1.2 eV deeper than measured."}, "notes": ["Charges from +3 to −1 were calculated, in a supercell of 128 atoms whose images lie 12.0 Å apart. There, at one mean-value k-point, away from Γ, VASP relaxed 17 defect structures with PBEsol, and then, with r²SCAN, the best at each charge that the defect held. A relaxation stops, often at its first step in the second functional, once it is predicted to gain under 4 meV more in the first or 8 meV in the second, and that gain is counted. One that runs out of steps may have up to 50 meV left. The size correction (after Kumagai and Oba) uses a static permittivity of 9.9 to 10.5 by axis.", "Only the nearest neighbours are listed, so longer bonds may be left out.", "In our tests on nine oxides of Zn, Cd or main-group metals, DD-RSH-CAM's gap was always wider than the measured one, by 0.7 eV on average. So this gap may be too wide, and levels may lie nearer one edge or both than is given.", "The remaining notes are on the crystal's structure and ground state.", "The gap in r²SCAN is typically 20 to 30% too narrow, by our tests."], "caution": "Some of these results are doubtful; see the notes after them.", "values": {"host_band_gap_eV": 9.05, "stable_charges": [0, -1], "further_charges_may_be_stable": true, "transition_levels": [{"charges": "0/-1", "above_valence_band_eV": 2.39, "below_conduction_band_eV": 6.66}]}, "structure": {"cell": {"a": 12.04, "c": 9.002}, "sites": [["Sr", "18f", 0.0401, 0.4727, 0.305], ["Sc", "3a", 0, 0, 0], ["Al", "3b", 0, 0, 0.5], ["B", "18f", 0.056, 0.1864, 0.2388], ["O", "18f", 0.0108, 0.2643, 0.1914], ["O", "18f", 0.0279, 0.8754, 0.1428], ["O", "18f", 0.0439, 0.1501, 0.3862]], "relaxed_in": "r²SCAN", "starting_structure": "a calculated one from the Materials Cloud three-dimensional crystals database, as copied in the data set Massive Atomic Diversity"}, "ground_state": {"method": "r²SCAN", "program": "our DFT code", "energy_above_hull_meV_per_atom": 0, "magnetic_order": "none"}, "notes_on_the_results": {"notes": ["VASP then ran DD-RSH-CAM on three of the defect's structures and on the perfect cell, with the atoms held. Those are the states that were stable in r²SCAN or might become so, and the hybrid hasn't tested any other charge. The valence-band top is the perfect cell's highest level, moved by r²SCAN's step from its k-point to the true top, and the gap of 9.0 eV is DD-RSH-CAM's by our DFT code. DD-RSH-CAM's share of exact exchange falls from 100% at short range to 32% at long range, which is the inverse of the crystal's electronic permittivity, and is half way between at 0.3 Å.", "As the Fermi level rises through the gap, the defect's charge goes from 0 to −1. (0/−1) lies 2.39 eV above the valence-band top and 6.66 eV below the conduction-band bottom. No positive state was found to be stable in the gap (but no starting structure put a second hole into the first one's distortion).", "Counting from the valence-band top, the study from r²SCAN's energies, in HSE06's gap of 6.9 eV, has (0/−1) at 1.61 eV. That puts (0/−1) 5.28 eV below HSE06's conduction-band bottom. That study's energy at a charge of 0 isn't plain r²SCAN's, whose self-interaction tends to spread a carrier. The trapped hole's energy is taken from its orbital, as calculated in the same structure without that carrier.", "At a charge of −1, it has 3 O at 1.98 to 2.00 Å and 1 B at 2.87 Å, where Sr had 9 O at 2.52 to 2.78 Å and 3 B at 2.87 to 3.02 Å (of which 2 B are now 3.30 to 3.68 Å away and 6 O are now 3.07 to 3.59 Å away), and lies 0.9 Å off the site. At a charge of 0, with one unpaired electron and 73% of the atoms' spin on one O, it has 3 O at 1.96 to 2.00 Å and 1 B at 2.87 Å, where Sr had 9 O at 2.52 to 2.78 Å and 3 B at 2.87 to 3.02 Å (of which 2 B are now 3.31 to 3.66 Å away and 6 O are now 3.08 to 3.60 Å away), and lies 0.9 Å off the site.", "At a charge of 0, DD-RSH-CAM leaves a force of 1.7 eV/Å, net of any in the perfect cell, on an atom, so that state might gain up to some tenths of an eV by relaxing. With self-interaction taken out, the study in r²SCAN traps a hole 1.61 eV from the valence-band top, at a charge of 0. Methods can differ by half an eV or more on such a carrier, even on one structure.", "At a charge of +1, r²SCAN's own state would be stable. It is left out, since this method can't put a further hole's energy on the same footing as the trapped first one's, so the defect may well turn positive."]}, "run_times": {"this_property": ["Our DFT code, r²SCAN DFPT permittivity and Born charges with their ground state (32 atoms, 3×3×3 k-mesh, further k-points of its own for the field's response): 11 s on 16 vCPUs (AMD EPYC).", "Our DFT code, RPA@r²SCAN dielectric matrix at one q-point with its ground state (32 atoms, 1 k-point, 1,571 empty bands, 150 eV screening cutoff): 31 s on 16 vCPUs (AMD EPYC).", "Our DFT code, DD-RSH-CAM single point (32 atoms, 3×3×3 k-mesh): 84 s on 16 vCPUs (AMD EPYC).", "Our DFT code, DD-RSH-CAM's screened stand-in single point with band energies (32 atoms, 3×3×3 k-mesh, bands at 4 k-points): 3.0 min on 16 vCPUs (AMD EPYC).", "Our DFT code, r²SCAN single point (32 atoms, 3×3×3 k-mesh): 7 s on 4 vCPUs (Intel Xeon 6975P-C).", "Our DFT code, HSE06 single point with band energies (32 atoms, 3×3×3 k-mesh, bands at 4 k-points): 2.0 min on 16 vCPUs (AMD EPYC).", "Our DFT code, r²SCAN single point with band energies (32 atoms, 4×4×4 k-mesh, bands at 4 k-points): 4 s on 16 vCPUs (AMD EPYC).", "Our DFT code, r²SCAN DFPT Γ-point phonons, permittivity and Born charges with their ground state (32 atoms, 3×3×3 k-mesh, further k-points of its own for the field's response): 55 s on 16 vCPUs (AMD EPYC).", "pydefect, finite-size charge corrections, 30 runs: 2 to 5 s each on 4 vCPUs, summing to 83 s.", "Its runs, timed or not, include those on the perfect crystal, and the semilocal search for the defect's structures."]}}